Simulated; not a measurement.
{"formula": "BaPdGeSi2", "space_group": "I4mm", "property": "orbital make-up of the electronic states", "method": {"name": "r²SCAN, with Löwdin's projections of the states", "program": "our DFT code", "known_error": "In our tests on 61 crystals, our DFT code and VASP agreed within 0.05 eV on a centre and 1 point on a share nine times in ten, but another choice of orbitals often changes a share by 10 to 60% of itself, and typically moves a centre by 0.1 eV, or by 0.3 for an early metal's d and 0.7 for a metal's p."}, "notes": ["Our DFT code projects the states on free atoms' orbitals, made orthogonal by Löwdin's method, and our own script averages over energy, so counts and shares are approximate.", "A shell's centre is the mean energy of the middle 80% of its filled states, over all its element's atoms, and its marks are the means around their 10% and 90% points. Its count includes its share of the bonds, so a formally empty shell has one too.", "Energies are from the Fermi level, and states are counted down to −12 eV, or −17 for Ba 5p, Ge 4s, Ge 4p and Si 3p. A shell may have gaps between its marks, so its centre is a mean and needn't be a level. Weight in a distant band can pull a mark far out, and the centre too.", "Densities of states are of both spins, and are converged to about 5%, except beside narrow peaks and in dips. Those at the Fermi level are averaged over about 0.1 eV, so beside a steep edge they take in its tail.", "The rest of the states lies in shells that aren't named, such as most elements' outer s, or in no orbital, as between the atoms. Most metals' empty p shells aren't projected on, so their neighbours' counts and shares take in part of that weight.", "The empty d shell of Ba is projected on for the shares, and not for the counts.", "The d shell of Ba is wide enough to take in part of the neighbours' states, so its weight at the Fermi level can be too high.", "These states are calculated without spin–orbit coupling, which would split Ba 5p."], "values": {"filled_shells": {"Ba 5p": {"electrons_per_atom": 5.9, "centre_eV": -13.32, "lower_mark_eV": -13.6, "upper_mark_eV": -11.3}, "Pd 4d": {"electrons_per_atom": 9.3, "centre_eV": -3.89, "lower_mark_eV": -5.4, "upper_mark_eV": -2.2}, "Ge 4s": {"electrons_per_atom": 1.5, "centre_eV": -8.39, "lower_mark_eV": -11.4, "upper_mark_eV": -3.9}, "Ge 4p": {"electrons_per_atom": 3.0, "centre_eV": -3.29, "lower_mark_eV": -8.8, "upper_mark_eV": -0.8}, "Si 3p": {"electrons_per_atom": 2.8, "centre_eV": -3.33, "lower_mark_eV": -8.6, "upper_mark_eV": -0.7}}, "states_at_the_fermi_level_per_eV_per_atom": 0.33, "mean_states_per_eV_per_atom_in_ranges_from_the_fermi_level": {"−1.5 to 0 eV": 0.43, "−0.3 to 0 eV": 0.33, "0 to 0.3 eV": 0.35, "0 to 1.5 eV": 0.25}, "shares_at_the_fermi_level_percent": {"Si 3p": 42, "Ge 4p": 17, "Ba 5d": 13, "Pd 4d": 12, "Ge 4s": 2, "the rest": 15}, "states_at_the_fermi_level_per_eV_per_atom_of_its_element": {"Ba 5d": 0.21, "Pd 4d": 0.2, "Ge 4s": 0.027, "Ge 4p": 0.29, "Si 3p": 0.35}}, "structure": {"cell": {"a": 4.454, "c": 10.417}, "sites": [["Ba", "2a", 0, 0, 0], ["Pd", "2a", 0, 0, 0.3463], ["Ge", "2a", 0, 0, 0.6101], ["Si", "4b", 0, 0.5, 0.2468]], "relaxed_in": "r²SCAN", "starting_structure": "a calculated one from the Open Quantum Materials Database"}, "ground_state": {"method": "r²SCAN", "program": "our DFT code", "energy_above_hull_meV_per_atom": 54, "magnetic_order": "none"}, "notes_on_the_results": {"notes": ["Within 1.5 eV of the Fermi level the density of states, per eV and atom and averaged over about 0.1 eV, is highest (0.54) at −1.15 eV. Within 1.5 eV of the Fermi level it is lowest (0.16) at +1.00 eV."]}, "run_times": {"this_property": ["Our DFT code, r²SCAN single point with density of states, 2 runs (5 atoms, 9×9×9 k-mesh, 16×16×16 k-mesh for the density of states): 49 to 53 s each on 4 vCPUs (AMD EPYC).", "Of these, the runs added for the analysis of the shells (methods run: r²SCAN) used 3.3 vCPU-minutes.", "Of these, the runs added for the analysis of the Fermi level (methods run: r²SCAN) used 3.5 vCPU-minutes.", "A calculation may also rest on runs that weren't added for it."]}}